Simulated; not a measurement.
{"formula": "Ti4CN3", "space_group": "Pm-3m", "property": "shifts of the vibrations at Γ with pressure", "method": {"name": "harmonic modes at Γ, from force constants by perturbation theory in r²SCAN, in cells with 2% less and more volume, with the shape and atoms relaxed", "program": "The DFT code, with our own scripts for the modes and their slopes", "known_error": "In our only test on a metal, Sb, the slope was nearly twice the measured one, while in 14 insulators without moments, half of 62 measured slopes, all under 10 cm⁻¹ per GPa, were met within 0.4."}, "notes": ["A Grüneisen parameter is −d ln ν/d ln V, and a slope is that times the frequency over the bulk modulus, both at zero pressure and 0 K.", "In our tests, two codes' Grüneisen parameters differed by up to 0.15 for lines above 170 cm⁻¹, and mostly by up to 0.4 for those from 90 to 150, and none under 90 was compared.", "The k-points can move a metal's low modes far: in our tests a denser mesh raised one by half in one metal, and made a large imaginary one real in another."], "caution": "Some of these results are doubtful; see the notes after them.", "values": {"highest_mode_slope_cm-1_per_GPa": 3.0, "highest_mode_gruneisen_parameter": 1.41, "least_gruneisen_parameter_of_modes_from_50_cm-1": 1.28, "modes": [{"frequency_cm-1": 278, "symmetry": "T1u", "allowed_in": "infrared", "gruneisen_parameter": 1.28, "slope_cm-1_per_GPa": 1.2, "kinetic_energy_and_motion": "Ti 96%"}, {"frequency_cm-1": 285, "symmetry": "T2u", "allowed_in": "neither Raman nor infrared", "gruneisen_parameter": 1.34, "slope_cm-1_per_GPa": 1.3, "kinetic_energy_and_motion": "Ti 96%"}, {"frequency_cm-1": 332, "symmetry": "T1u", "allowed_in": "infrared", "gruneisen_parameter": 2.0, "slope_cm-1_per_GPa": 2.3, "kinetic_energy_and_motion": "Ti 99%"}, {"frequency_cm-1": 513, "symmetry": "T1u", "allowed_in": "infrared", "gruneisen_parameter": 2.04, "slope_cm-1_per_GPa": 3.6, "kinetic_energy_and_motion": "N 86%; stretches Ti–N"}, {"frequency_cm-1": 529, "symmetry": "T2u", "allowed_in": "neither Raman nor infrared", "gruneisen_parameter": 1.87, "slope_cm-1_per_GPa": 3.4, "kinetic_energy_and_motion": "N 96%; stretches Ti–N"}, {"frequency_cm-1": 538, "symmetry": "T1u", "allowed_in": "infrared", "gruneisen_parameter": 1.76, "slope_cm-1_per_GPa": 3.3, "kinetic_energy_and_motion": "N 81%; stretches Ti–N"}, {"frequency_cm-1": 619, "symmetry": "T1u", "allowed_in": "infrared", "gruneisen_parameter": 1.41, "slope_cm-1_per_GPa": 3.0, "kinetic_energy_and_motion": "C 84%; stretches Ti–C"}], "bulk_modulus_GPa": 289}, "structure": {"cell": {"a": 4.254}, "sites": [["Ti", "1a", 0, 0, 0], ["Ti", "3c", 0, 0.5, 0.5], ["C", "1b", 0.5, 0.5, 0.5], ["N", "3d", 0.5, 0, 0]], "relaxed_in": "r²SCAN", "starting_structure": "an ordered model of a disordered alloy, made by putting other elements into a structure from the Materials Project or the Crystallography Open Database and relaxing it with the learned potential PET-OMat"}, "ground_state": {"method": "r²SCAN", "program": "dft", "energy_above_hull_meV_per_atom": 5, "magnetic_order": "none"}, "notes_on_the_results": {"notes": ["If it's really a metal, free electrons largely hide the infrared lines.", "A separate calculation of its harmonic spectrum, by frozen waves, found no imaginary mode at its own wavevectors."]}, "run_times": {"this_property": ["r²SCAN relaxation in a fixed cell, 3 runs (8 atoms, 1,024 k-points, 1 step): 7 to 8 s each on 4 vCPUs (AMD EPYC), summing to 23 s.", "r²SCAN DFPT Γ-point phonons with their ground state, 3 runs (8 atoms, 1,024 k-points): 83 s to 1.7 min each on 16 vCPUs (AMD EPYC), summing to 4.8 min.", "Together these used 78 vCPU-minutes."]}}